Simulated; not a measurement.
{"formula": "Sc2ReSi2", "space_group": "P4/mbm", "property": "orbital make-up of the electronic states", "method": {"name": "r²SCAN, with Löwdin's projections of the states", "program": "our DFT code", "known_error": "In our tests on 61 crystals, our DFT code and VASP agreed within 0.05 eV on a centre and 1 point on a share nine times in ten, but another choice of orbitals often changes a share by 10 to 60% of itself, and typically moves a centre by 0.1 eV, or by 0.3 for an early metal's d and 0.7 for a metal's p."}, "notes": ["Our DFT code projects the states on free atoms' orbitals, made orthogonal by Löwdin's method, and our own script averages over energy, so counts and shares are approximate.", "A shell's centre is the mean energy of the middle 80% of its filled states, over all its element's atoms, and its marks are the means around their 10% and 90% points. Its count includes its share of the bonds, so a formally empty shell has one too.", "Energies are from the Fermi level, and states are counted down to −12 eV, or −17 for Sc 3d and Si 3p. A shell may have gaps between its marks, so its centre is a mean and needn't be a level. Weight in a distant band can pull a mark far out, and the centre too.", "Densities of states are of both spins, and are converged to about 5%, except beside narrow peaks and in dips. Those at the Fermi level are averaged over about 0.1 eV, so beside a steep edge they take in its tail.", "The rest of the states lies in shells that aren't named, such as most elements' outer s, or in no orbital, as between the atoms. Most metals' empty p shells aren't projected on, so their neighbours' counts and shares take in part of that weight.", "The d shell of Sc is wide enough to take in part of the neighbours' states, so its weight in the filled states and at the Fermi level can be too high.", "These states are calculated without spin–orbit coupling, which would split Re 5d."], "values": {"filled_shells": {"Sc 3d": {"electrons_per_atom": 1.9, "centre_eV": -2.14, "lower_mark_eV": -6.2, "upper_mark_eV": -0.4}, "Re 5d": {"electrons_per_atom": 6.2, "centre_eV": -1.99, "lower_mark_eV": -4.4, "upper_mark_eV": -0.7}, "Si 3p": {"electrons_per_atom": 3.1, "centre_eV": -3.21, "lower_mark_eV": -6.2, "upper_mark_eV": -1.2}}, "states_at_the_fermi_level_per_eV_per_atom": 0.39, "mean_states_per_eV_per_atom_in_ranges_from_the_fermi_level": {"−1.5 to 0 eV": 0.69, "−0.3 to 0 eV": 0.43, "0 to 0.3 eV": 0.38, "0 to 1.5 eV": 0.45}, "shares_at_the_fermi_level_percent": {"Sc 3d": 48, "Re 5d": 32, "Si 3p": 12, "the rest": 8}, "states_at_the_fermi_level_per_eV_per_atom_of_its_element": {"Sc 3d": 0.46, "Re 5d": 0.63, "Si 3p": 0.12}}, "structure": {"cell": {"a": 6.529, "c": 3.878}, "sites": [["Sc", "4g", 0.176, 0.676, 0], ["Re", "2b", 0, 0, 0.5], ["Si", "4h", 0.3704, 0.8704, 0.5]], "relaxed_in": "r²SCAN", "starting_structure": "a calculated one from the Alexandria database"}, "ground_state": {"method": "r²SCAN", "program": "our DFT code", "energy_above_hull_meV_per_atom": 6, "magnetic_order": "none"}, "notes_on_the_results": {"notes": ["Within 1.5 eV of the Fermi level the density of states, per eV and atom and averaged over about 0.1 eV, is highest (1.22) at −1.15 eV. It stays above half of that from −1.98 to −0.83 eV, which reaches beyond those 1.5 eV. Within 1.5 eV of the Fermi level it is lowest (0.30) at +1.45 eV."]}, "run_times": {"this_property": ["Our DFT code, r²SCAN single point with density of states (10 atoms, 324 k-points, 1,700-point k-mesh for the density of states): 14 s on 16 vCPUs (Intel Xeon)."]}}